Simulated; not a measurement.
{"material": "Al₀.₃₁₂₅Ga₀.₆₈₇₅P/ZnS on ZnS(110)", "family": "junctions between semiconductors of different families", "design": {"substrate": "ZnS", "face": "110", "first": "Al0.3125Ga0.6875P", "second": "ZnS"}, "junction": "Al₀.₃₁₂₅Ga₀.₆₈₇₅P/ZnS on ZnS(110)", "substrate": "ZnS", "face": "110", "method": "VASP. Each layer is strained to the substrate's lattice and relaxed in r²SCAN+rVV10. Its band edges are HSE06's, plus the shift that spin–orbit coupling gives the valence edge in r²SCAN. A superlattice of the two, relaxed in r²SCAN, lines them up. An alloy's conduction edge is the centre of its lowest unfolded valley. Its valence edge comes from the centre of its cell's three top levels, split again by the standard three-band formula, with its parents' calculated splitting under this strain and the cell's own strength of spin–orbit coupling.", "check_against_measurements": {"summary": "Against 14 measured junctions between families, the barrier for holes missed by 0.38 eV on average and by up to 0.75. Ten have germanium or its tin alloy as one side, six of them from one laboratory, and all ten steps came out too large in size. Only two join a III–V to a II–VI, and both came out about 0.2 eV too small. The other two, with silicon and copper chloride, came out 0.6 eV too small, and silicon-rich layers were left out of these rules after that was seen. Ten were measured on (001), where the offset depends on the interface's make-up, and all were calculated on (110). Barriers for electrons missed by 0.34 on average, their changes were no better than predicting none, and the gaps weren't scored.", "properties": {"barrier for holes": {"bar": "missed, with values 0.38 eV off on average against a bar of 0.34, though its error in a change is 0.17 where predicting no change has 0.49", "least_change_taken_as_resolved": "0.65 eV"}}, "failed": {"barrier for electrons": "an error in a change of 0.34 eV, against a bar of 0.17 and 0.33 for predicting no change"}}, "limits": "The atoms are at rest and the interfaces abrupt. Each layer is taken as coherent and uniform, whether or not it could be grown so. This method's gaps are mostly too small, by up to about 0.3 eV in cubic III–V compounds, 0.5 in cubic II–VI ones and 0.9 in ZnO, so it can close a narrow gap that is really open. Real interfaces between families mix and dope each other, which is left out. Against the centre of the top levels in cells of 256 atoms, in r²SCAN without spin–orbit coupling, an alloy's valence edge was mostly within 0.04 eV, but up to 0.12 too low in alloys of very unlike anions, whose highest, partly localised level lay up to 0.18 above it. The small cell also mixes the valleys, so the conduction edge can lie 0.3 eV above the cell's lowest level, and is then uncertain by about 0.1.", "definition": "A barrier is the step in energy that a carrier meets in passing from the first layer into the second, as the mean of the superlattice's two interfaces. For electrons it is the second layer's conduction edge less the first's, and for holes the first layer's valence edge less the second's.", "barriers_eV": {"HSE06": {"electrons": 0.32, "holes": 1.062}, "HSE06 with spin–orbit coupling": {"electrons": 0.32, "holes": 1.055}}, "alignment_as_calculated": "of type I, with both carriers in the first layer, though its smaller barrier is near enough to zero for the method's error to change the type", "first_layer": {"material": "Al0.3125Ga0.6875P", "cell": "one special quasirandom structure of 32 atoms", "unstrained_a_by_Vegards_law_A": 5.444, "mean_strain_in_plane_percent": -1.34, "strain_along_growth_axis_percent": 0.83, "mean_tensile_stress_in_plane_GPa": -2.7, "mean_bond_lengths_A": {"Al–P": 2.344, "Ga–P": 2.342}, "band_gap_eV": {"HSE06": 2.025, "HSE06 with spin–orbit coupling": 2.013}, "HSE06_valleys_above_conduction_edge_eV": {"X": [0.14, 0.14, 0.0], "Δ": [0.2, 0.2, 0.07], "L": [0.87, 0.9, 0.63, 0.63], "Γ": [1.24]}, "splitting_of_top_two_valence_bands_from_its_parents_under_this_strain_eV": 0.058, "small_cells_own_highest_level_above_the_valence_edge_eV": -0.001, "structure_before_relaxing": {"cell_A": [[7.596, 0.0, 0.0], [0.0, 10.742, 0.0], [0.0, 0.0, 7.762]], "symbols": ["Al", "P", "Ga", "P", "Al", "P", "Al", "P", "Ga", "P", "Al", "P", "Ga", "P", "Ga", "P", "Al", "P", "Ga", "P", "Ga", "P", "Ga", "P", "Ga", "P", "Ga", "P", "Ga", "P", "Ga", "P"], "positions_A": [[0.0, 0.0, 0.97], [0.0, 1.343, 2.911], [1.899, 2.686, 2.911], [1.899, 4.028, 0.97], [0.0, 0.0, 4.851], [0.0, 1.343, 6.791], [1.899, 2.686, 6.791], [1.899, 4.028, 4.851], [0.0, 5.371, 0.97], [0.0, 6.714, 2.911], [1.899, 8.056, 2.911], [1.899, 9.399, 0.97], [0.0, 5.371, 4.851], [0.0, 6.714, 6.791], [1.899, 8.056, 6.791], [1.899, 9.399, 4.851], [3.798, 0.0, 0.97], [3.798, 1.343, 2.911], [5.697, 2.686, 2.911], [5.697, 4.028, 0.97], [3.798, 0.0, 4.851], [3.798, 1.343, 6.791], [5.697, 2.686, 6.791], [5.697, 4.028, 4.851], [3.798, 5.371, 0.97], [3.798, 6.714, 2.911], [5.697, 8.056, 2.911], [5.697, 9.399, 0.97], [3.798, 5.371, 4.851], [3.798, 6.714, 6.791], [5.697, 8.056, 6.791], [5.697, 9.399, 4.851]]}, "structure_after_relaxing": {"cell_A": [[7.596, 0.0, 0.0], [0.0, 10.742, 0.0], [0.0, 0.0, 7.763]], "symbols": ["Al", "P", "Ga", "P", "Al", "P", "Al", "P", "Ga", "P", "Al", "P", "Ga", "P", "Ga", "P", "Al", "P", "Ga", "P", "Ga", "P", "Ga", "P", "Ga", "P", "Ga", "P", "Ga", "P", "Ga", "P"], "positions_A": [[-0.002, 0.008, 0.97], [-0.0, 1.335, 2.911], [1.9, 2.701, 2.913], [1.9, 4.022, 0.971], [-0.001, 0.012, 4.853], [-0.003, 1.335, 6.793], [1.899, 2.697, 6.791], [1.899, 4.023, 4.851], [-0.002, 5.381, 0.972], [-0.0, 6.704, 2.913], [1.9, 8.064, 2.911], [1.899, 9.387, 0.968], [-0.002, 5.38, 4.851], [-0.001, 6.703, 6.791], [1.9, 8.059, 6.79], [1.899, 9.39, 4.853], [3.8, 0.005, 0.969], [3.798, 1.335, 2.911], [5.696, 2.7, 2.913], [5.696, 4.022, 0.97], [3.801, 0.009, 4.852], [3.799, 1.335, 6.792], [5.695, 2.7, 6.791], [5.696, 4.023, 4.853], [3.8, 5.381, 0.972], [3.798, 6.702, 2.912], [5.695, 8.058, 2.913], [5.697, 9.385, 0.972], [3.8, 5.381, 4.851], [3.799, 6.702, 6.792], [5.695, 8.062, 6.791], [5.698, 9.388, 4.85]]}}, "second_layer": {"material": "ZnS", "cell": "four atoms", "unstrained_a_by_Vegards_law_A": 5.371, "mean_strain_in_plane_percent": 0.0, "strain_along_growth_axis_percent": -0.0, "mean_tensile_stress_in_plane_GPa": -0.0, "mean_bond_lengths_A": {"Zn–S": 2.326}, "band_gap_eV": {"HSE06": 3.407, "HSE06 with spin–orbit coupling": 3.388}, "HSE06_valleys_above_conduction_edge_eV": {"Γ": [0.0], "X": [0.93, 0.93, 0.93], "Δ": [1.07, 1.07, 1.07], "L": [1.17, 1.17, 1.17, 1.17]}, "r2SCAN_splitting_of_top_two_valence_bands_eV": 0.0, "structure_before_relaxing": {"cell_A": [[3.798, 0.0, 0.0], [0.0, 5.371, 0.0], [0.0, 0.0, 3.798]], "symbols": ["Zn", "S", "Zn", "S"], "positions_A": [[0.0, 0.0, 0.949], [0.0, 1.343, 2.848], [1.899, 2.686, 2.848], [1.899, 4.028, 0.949]]}, "structure_after_relaxing": {"cell_A": [[3.798, 0.0, 0.0], [0.0, 5.371, 0.0], [0.0, 0.0, 3.798]], "symbols": ["Zn", "S", "Zn", "S"], "positions_A": [[0.0, 0.0, 0.949], [0.0, 1.343, 2.848], [1.899, 2.686, 2.848], [1.899, 4.028, 0.949]]}}, "superlattice_before_relaxing": {"cell_A": [[7.596, 0.0, 0.0], [0.0, 10.742, 0.0], [0.0, 0.0, 30.717]], "symbols": ["Al", "P", "Ga", "P", "Al", "P", "Al", "P", "Ga", "P", "Al", "P", "Ga", "P", "Ga", "P", "Al", "P", "Ga", "P", "Ga", "P", "Ga", "P", "Ga", "P", "Ga", "P", "Ga", "P", "Ga", "P", "Al", "P", "Ga", "P", "Al", "P", "Al", "P", "Ga", "P", "Al", "P", "Ga", "P", "Ga", "P", "Al", "P", "Ga", "P", "Ga", "P", "Ga", "P", "Ga", "P", "Ga", "P", "Ga", "P", "Ga", "P", "Zn", "S", "Zn", "S", "Zn", "S", "Zn", "S", "Zn", "S", "Zn", "S", "Zn", "S", "Zn", "S", "Zn", "S", "Zn", "S", "Zn", "S", "Zn", "S", "Zn", "S", "Zn", "S", "Zn", "S", "Zn", "S", "Zn", "S", "Zn", "S", "Zn", "S", "Zn", "S", "Zn", "S", "Zn", "S", "Zn", "S", "Zn", "S", "Zn", "S", "Zn", "S", "Zn", "S", "Zn", "S", "Zn", "S", "Zn", "S", "Zn", "S", "Zn", "S"], "positions_A": [[7.594, 0.008, 0.97], [7.596, 1.335, 2.911], [1.9, 2.701, 2.913], [1.9, 4.022, 0.971], [7.595, 0.012, 4.853], [7.593, 1.335, 6.793], [1.899, 2.697, 6.791], [1.899, 4.023, 4.851], [7.594, 5.381, 0.972], [7.595, 6.704, 2.913], [1.9, 8.064, 2.911], [1.899, 9.387, 0.968], [7.594, 5.38, 4.851], [7.595, 6.703, 6.791], [1.9, 8.059, 6.79], [1.899, 9.39, 4.853], [3.8, 0.005, 0.969], [3.798, 1.335, 2.911], [5.696, 2.7, 2.913], [5.696, 4.022, 0.97], [3.801, 0.009, 4.852], [3.799, 1.335, 6.792], [5.695, 2.7, 6.791], [5.696, 4.023, 4.853], [3.8, 5.381, 0.972], [3.798, 6.702, 2.912], [5.695, 8.058, 2.913], [5.697, 9.385, 0.972], [3.8, 5.381, 4.851], [3.799, 6.702, 6.792], [5.695, 8.062, 6.791], [5.698, 9.388, 4.85], [7.594, 0.008, 8.732], [7.596, 1.335, 10.674], [1.9, 2.701, 10.676], [1.9, 4.022, 8.734], [7.595, 0.012, 12.616], [7.593, 1.335, 14.556], [1.899, 2.697, 14.554], [1.899, 4.023, 12.614], [7.594, 5.381, 8.735], [7.595, 6.704, 10.676], [1.9, 8.064, 10.674], [1.899, 9.387, 8.731], [7.594, 5.38, 12.614], [7.595, 6.703, 14.554], [1.9, 8.059, 14.553], [1.899, 9.39, 12.616], [3.8, 0.005, 8.731], [3.798, 1.335, 10.674], [5.696, 2.7, 10.676], [5.696, 4.022, 8.733], [3.801, 0.009, 12.614], [3.799, 1.335, 14.554], [5.695, 2.7, 14.554], [5.696, 4.023, 12.616], [3.8, 5.381, 8.735], [3.798, 6.702, 10.674], [5.695, 8.058, 10.676], [5.697, 9.385, 8.735], [3.8, 5.381, 12.614], [3.799, 6.702, 14.555], [5.695, 8.062, 14.554], [5.698, 9.388, 12.613], [7.596, 0.0, 16.475], [7.596, 1.343, 18.374], [1.899, 2.686, 18.374], [1.899, 4.028, 16.475], [7.596, 0.0, 20.273], [7.596, 1.343, 22.172], [1.899, 2.686, 22.172], [1.899, 4.028, 20.273], [7.596, 0.0, 24.071], [7.596, 1.343, 25.97], [1.899, 2.686, 25.97], [1.899, 4.028, 24.071], [7.596, 0.0, 27.869], [7.596, 1.343, 29.768], [1.899, 2.686, 29.768], [1.899, 4.028, 27.869], [7.596, 5.371, 16.475], [7.596, 6.714, 18.374], [1.899, 8.056, 18.374], [1.899, 9.399, 16.475], [7.596, 5.371, 20.273], [7.596, 6.714, 22.172], [1.899, 8.056, 22.172], [1.899, 9.399, 20.273], [7.596, 5.371, 24.071], [7.596, 6.714, 25.97], [1.899, 8.056, 25.97], [1.899, 9.399, 24.071], [7.596, 5.371, 27.869], [7.596, 6.714, 29.768], [1.899, 8.056, 29.768], [1.899, 9.399, 27.869], [3.798, 0.0, 16.475], [3.798, 1.343, 18.374], [5.697, 2.686, 18.374], [5.697, 4.028, 16.475], [3.798, 0.0, 20.273], [3.798, 1.343, 22.172], [5.697, 2.686, 22.172], [5.697, 4.028, 20.273], [3.798, 0.0, 24.071], [3.798, 1.343, 25.97], [5.697, 2.686, 25.97], [5.697, 4.028, 24.071], [3.798, 0.0, 27.869], [3.798, 1.343, 29.768], [5.697, 2.686, 29.768], [5.697, 4.028, 27.869], [3.798, 5.371, 16.475], [3.798, 6.714, 18.374], [5.697, 8.056, 18.374], [5.697, 9.399, 16.475], [3.798, 5.371, 20.273], [3.798, 6.714, 22.172], [5.697, 8.056, 22.172], [5.697, 9.399, 20.273], [3.798, 5.371, 24.071], [3.798, 6.714, 25.97], [5.697, 8.056, 25.97], [5.697, 9.399, 24.071], [3.798, 5.371, 27.869], [3.798, 6.714, 29.768], [5.697, 8.056, 29.768], [5.697, 9.399, 27.869]]}, "superlattice_after_relaxing": {"cell_A": [[7.596, 0.0, 0.0], [0.0, 10.742, 0.0], [0.0, 0.0, 30.717]], "symbols": ["Al", "P", "Ga", "P", "Al", "P", "Al", "P", "Ga", "P", "Al", "P", "Ga", "P", "Ga", "P", "Al", "P", "Ga", "P", "Ga", "P", "Ga", "P", "Ga", "P", "Ga", "P", "Ga", "P", "Ga", "P", "Al", "P", "Ga", "P", "Al", "P", "Al", "P", "Ga", "P", "Al", "P", "Ga", "P", "Ga", "P", "Al", "P", "Ga", "P", "Ga", "P", "Ga", "P", "Ga", "P", "Ga", "P", "Ga", "P", "Ga", "P", "Zn", "S", "Zn", "S", "Zn", "S", "Zn", "S", "Zn", "S", "Zn", "S", "Zn", "S", "Zn", "S", "Zn", "S", "Zn", "S", "Zn", "S", "Zn", "S", "Zn", "S", "Zn", "S", "Zn", "S", "Zn", "S", "Zn", "S", "Zn", "S", "Zn", "S", "Zn", "S", "Zn", "S", "Zn", "S", "Zn", "S", "Zn", "S", "Zn", "S", "Zn", "S", "Zn", "S", "Zn", "S", "Zn", "S", "Zn", "S", "Zn", "S", "Zn", "S"], "positions_A": [[7.595, 0.043, 0.995], [7.596, 1.418, 2.901], [1.9, 2.782, 2.93], [1.9, 4.066, 0.977], [7.596, 0.095, 4.847], [7.595, 1.42, 6.787], [1.899, 2.78, 6.799], [1.899, 4.107, 4.864], [7.594, 5.393, 1.049], [7.596, 6.799, 2.917], [1.9, 8.164, 2.915], [1.899, 9.451, 0.966], [7.594, 5.463, 4.851], [7.595, 6.788, 6.789], [1.9, 8.143, 6.795], [1.898, 9.473, 4.863], [3.798, 0.042, 0.998], [3.798, 1.418, 2.905], [5.696, 2.781, 2.933], [5.697, 4.064, 0.977], [3.8, 0.089, 4.846], [3.798, 1.418, 6.785], [5.695, 2.779, 6.799], [5.697, 4.106, 4.866], [3.8, 5.393, 1.047], [3.797, 6.798, 2.915], [5.696, 8.158, 2.918], [5.697, 9.449, 0.968], [3.799, 5.463, 4.85], [3.798, 6.787, 6.79], [5.695, 8.145, 6.797], [5.699, 9.473, 4.861], [7.595, 0.093, 8.724], [7.596, 1.417, 10.664], [1.9, 2.781, 10.682], [1.9, 4.104, 8.741], [7.598, 0.107, 12.612], [7.603, 1.391, 14.562], [1.898, 2.738, 14.531], [1.899, 4.106, 12.622], [7.595, 5.461, 8.727], [7.596, 6.788, 10.662], [1.9, 8.149, 10.671], [1.899, 9.474, 8.732], [7.596, 5.467, 12.597], [7.594, 6.752, 14.551], [1.9, 8.078, 14.485], [1.899, 9.48, 12.613], [3.8, 0.09, 8.723], [3.797, 1.418, 10.663], [5.696, 2.778, 10.676], [5.696, 4.104, 8.736], [3.798, 0.103, 12.608], [3.789, 1.388, 14.559], [5.695, 2.703, 14.485], [5.696, 4.11, 12.613], [3.8, 5.461, 8.727], [3.797, 6.788, 10.661], [5.696, 8.143, 10.674], [5.697, 9.473, 8.736], [3.797, 5.468, 12.597], [3.799, 6.75, 14.553], [5.695, 8.081, 14.479], [5.698, 9.485, 12.609], [7.594, -0.003, 16.409], [7.594, 1.255, 18.379], [1.899, 2.589, 18.365], [1.9, 3.98, 16.47], [7.595, -0.088, 20.274], [7.596, 1.252, 22.178], [1.899, 2.596, 22.163], [1.899, 3.94, 20.26], [7.596, -0.09, 24.081], [7.596, 1.255, 25.983], [1.899, 2.6, 25.972], [1.899, 3.937, 24.068], [7.596, -0.098, 27.874], [7.595, 1.288, 29.772], [1.899, 2.69, 29.838], [1.899, 3.94, 27.869], [7.587, 5.374, 16.408], [7.596, 6.628, 18.377], [1.899, 7.969, 18.354], [1.899, 9.35, 16.467], [7.595, 5.285, 20.273], [7.596, 6.623, 22.177], [1.899, 7.968, 22.162], [1.899, 9.31, 20.26], [7.596, 5.282, 24.082], [7.596, 6.623, 25.986], [1.899, 7.967, 25.97], [1.899, 9.307, 24.068], [7.596, 5.283, 27.892], [7.596, 6.662, 29.78], [1.899, 8.052, 29.839], [1.899, 9.308, 27.865], [3.801, -0.003, 16.407], [3.799, 1.255, 18.378], [5.697, 2.597, 18.358], [5.696, 3.977, 16.468], [3.798, -0.087, 20.273], [3.798, 1.252, 22.177], [5.697, 2.597, 22.162], [5.697, 3.94, 20.26], [3.798, -0.09, 24.081], [3.798, 1.255, 25.984], [5.697, 2.6, 25.972], [5.697, 3.937, 24.068], [3.798, -0.098, 27.876], [3.799, 1.288, 29.775], [5.697, 2.691, 29.838], [5.697, 3.941, 27.869], [3.807, 5.374, 16.41], [3.797, 6.628, 18.378], [5.697, 7.969, 18.354], [5.697, 9.347, 16.465], [3.798, 5.285, 20.273], [3.798, 6.623, 22.178], [5.697, 7.967, 22.162], [5.697, 9.31, 20.259], [3.798, 5.282, 24.082], [3.798, 6.623, 25.986], [5.697, 7.967, 25.971], [5.697, 9.307, 24.068], [3.798, 5.283, 27.892], [3.798, 6.662, 29.779], [5.697, 8.053, 29.841], [5.697, 9.308, 27.866]]}, "run_times": ["r²SCAN+rVV10 relaxation of a strained layer in VASP, 2 runs (4 to 32 atoms): 57 to 736 s each on 16 vCPUs (AMD EPYC).", "r²SCAN and HSE06 levels of a strained layer in VASP, 2 runs (4 to 32 atoms): 112 to 1,290 s each on 16 vCPUs (AMD EPYC).", "r²SCAN levels of a strained layer, without and with spin–orbit coupling, in VASP, 2 runs (4 to 32 atoms): 49 to 709 s each on 16 vCPUs (AMD EPYC).", "r²SCAN relaxation of the superlattice in VASP (128 atoms): 2,746 s on 60 vCPUs (AMD EPYC)."]}